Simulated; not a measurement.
{"formula": "TlZnAlF6", "space_group": "Imma", "property": "electric field gradients and quadrupole couplings", "method": {"name": "r²SCAN", "program": "dft", "known_error": "In our tests on 74 crystals, 83 quadrupole couplings of various elements lay typically 10% from the measured ones, and within 25% four times in five, though small ones can be far off."}, "notes": ["The gradients are for atoms at rest. Vzz is the tensor's principal value of largest size. A coupling is the size of eQVzz/h, for the isotope's tabulated quadrupole moment Q (Stone, IAEA, INDC(NDS)-0833, 2021). A site's number counts its element's sites in the structure's order.", "Spin–orbit coupling is left out, which can move the gradients at and beside Tl. In our tests it moved some heavy elements' by next to nothing, and Bi's in Bi₂Se₃ by over half.", "We haven't compared a gradient at Tl with measurement, so the known error doesn't cover it.", "The remaining notes are on the crystal's structure and ground state.", "Without spin–orbit coupling, the gap in r²SCAN of a halide of Tl or Pb is typically about 10% too narrow.", "With spin–orbit coupling a gap in r²SCAN is usually too narrow, so it needn't be nearer the real one than the gap without."], "caution": "Some of these results are doubtful; see the notes after them.", "structure": {"cell": {"a": 7.049, "b": 7.113, "c": 10.027}, "sites": [["Tl", "4e", 0, 0.25, 0.6374], ["Zn", "4a", 0, 0, 0], ["Al", "4c", 0.25, 0.25, 0.25], ["F", "4e", 0, 0.25, 0.2928], ["F", "4e", 0, 0.25, 0.9104], ["F", "16j", 0.2133, 0.0703, 0.1274]], "relaxed_in": "r²SCAN", "starting_structure": "a calculated one from the Alexandria database"}, "values": {"sites": {"Tl": {"Vzz_1e21_V_per_m2": -3.79, "asymmetry": 0.22}, "Zn": {"Vzz_1e21_V_per_m2": -2.67, "asymmetry": 0.8, "isotope": "67Zn", "quadrupole_coupling_size_MHz": 7.88, "highest_NQR_line_MHz": 2.16}, "Al": {"Vzz_1e21_V_per_m2": 1.23, "asymmetry": 0.05, "Vzz_axis": "towards a neighbouring F", "isotope": "27Al", "quadrupole_coupling_size_MHz": 4.37, "highest_NQR_line_MHz": 1.31}, "F1": {"Vzz_1e21_V_per_m2": 10.2, "asymmetry": 0.15}, "F2": {"Vzz_1e21_V_per_m2": -6.27, "asymmetry": 0.89}, "F3": {"Vzz_1e21_V_per_m2": 7.5, "asymmetry": 0.55}}}, "ground_state": {"method": "r²SCAN", "program": "dft", "energy_above_hull_meV_per_atom": 8, "magnetic_order": "none"}, "notes_on_the_results": {"notes": ["Among the atoms of Al, Vzz lies along 2 different directions.", "By Löwdin's projections, Al's p orbital along the axis of Vzz holds 0.37 electrons, and the two across it 0.38 each on average. These counts move charge from anions to cations, so they compare only between sites with like neighbours, and to about 0.03 electron. In our tests an imbalance of under 0.2 electron followed the gradient poorly.", "Where the asymmetry is near 1, Vzz's sign and axis say little.", "The remaining notes are on the crystal's structure and ground state.", "The crystal lies 8 meV per atom above another structure of this formula, one built by analogy with a form of CsZnAlF₆, in space group Pnma."]}, "run_times": {"this_property": ["r²SCAN single point with electric field gradients (18 atoms, 144 k-points): 33 s on 4 vCPUs (Intel Xeon).", "r²SCAN single point (18 atoms, 144 k-points): 40 s on 4 vCPUs (Intel Xeon).", "Together these used 4.9 vCPU-minutes."]}}